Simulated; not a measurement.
{"formula": "Zr2AsSe6", "space_group": "C2/m", "property": "optical response and colour of a metal", "method": {"name": "r²SCAN+rVV10", "program": "dft", "known_error": "In our tests on 21 metals, its reflectance near 633 nm missed the measured one by 4 percentage points in the median, but by 19 to 28 in copper, TiN and AuAl₂, and in an earlier test by 38 in VN."}, "notes": ["The spectrum is that of independent particles, without local fields or spin–orbit coupling. The free electrons' damping isn't calculated, but taken as 0.1 eV. The transitions between bands are smeared by 0.1 eV, and their lifetimes, which would smooth peaks and dips, are left out.", "A reflectance is a flat surface's at normal incidence, and the colour is that of its mirror reflection in daylight. They and ε are means over polarisations. The film is free-standing and has that mean ε, and the sunlight is AM1.5G. The sphere is far smaller than the wavelength, and a value for a range is a mean over photon energy. The dip is the lowest clear local minimum from 390 to 750 nm, and its place is only rough.", "Local fields would change ε most for light polarised perpendicular to its layers.", "The lowest plasmon is taken as the first energy at which ε₁ rises through zero with an ε₂ under 2, or under 5 if that zero is sharp. The strongest peak of energy loss can lie far higher. Over 8 eV ε₁ often grazes zero, so the plasmon can be many eV wide, and another zero could have counted. Its energy hasn't been tested against measurement."], "structure": {"cell": {"a": 16.984, "b": 3.701, "c": 7.485, "beta": 103.37}, "sites": [["Zr", "4i", 0.3335, 0, 0.6618], ["As", "2a", 0, 0, 0], ["Se", "4i", 0.1606, 0, 0.0793], ["Se", "4i", 0.1705, 0, 0.6007], ["Se", "4i", 0.4969, 0, 0.7455]], "relaxed_in": "r²SCAN+rVV10", "starting_structure": "a guess, made by putting other elements into a known structure and scaling its cell"}, "values": {"unscreened_plasma_energy_of_free_electrons_eV": 1.9, "least_unscreened_plasma_energy_over_polarisations_eV": 1.21, "polarisation_of_plasmon_and_onset": "in the direction in which the crystal conducts best", "lowest_plasmon_eV": 18.88, "interband_onset_eV": null, "reflectance_percent": {"450 nm": 33, "550 nm": 33, "633 nm": 36, "650 nm": 39}, "permittivity_at_633_nm": {"ε1": 4.7, "ε2": 8.8}, "dip_in_reflectance": {"wavelength_nm": 580, "reflectance_percent": 32}, "interband_ε2": {"0.5 eV": 11, "0.75 eV": 8.1, "1 eV": 4.5, "1.25 eV": 2.9, "1.5 eV": 8.7, "2 eV": 7.9, "3 eV": 10, "5 eV": 12}, "colour_CIELAB": {"L*": 64, "a*": 1, "b*": 0, "C*": 1}, "sunlight_absorbed_by_an_opaque_piece_percent": 65, "daylight_through_a_10_nm_film_percent": 47, "width_of_hyperbolic_range_eV": 0.0, "absorption_of_a_small_sphere_in_water_um2_per_um3": {"400 to 700 nm": 11, "700 to 1350 nm": 3.5}, "mean_interband_ε2_from_800_to_2500_nm": 6.3}, "ground_state": {"method": "r²SCAN+rVV10", "program": "dft", "energy_above_hull_meV_per_atom": 108, "magnetic_order": "none"}, "notes_on_the_results": {"notes": ["The free electrons' plasma energy is 1.90 eV (2.6 along b, 1.7 at 47° from c and 1.2 at 33° from a). The plasmon is given for light polarised in the direction in which the crystal conducts best. That polarisation's ε₁ first rises through zero at 0.88 eV, but with an ε₂ of 10 that is too damped to count as a plasmon. The lowest zero that is sharp, or has little loss, is the plasmon at 18.88 eV.", "Up to 8 eV, the mean ε₂ of the transitions between bands has local peaks of 14 at 1.7 eV, 10 at 3.0 eV and 12 at 4.9 eV. For light polarised in the direction in which the crystal conducts best, the ε₂ of the transitions between bands is already over 1 at 0.3 eV, the lowest energy that is looked at, so no onset is given. A clear window, in which it stays under 1 just above the plasmon, is looked for only where the plasmon lies under 5 eV.", "At 633 nm, by axis, ε is 2.1 + 13i along b, 3.2 + 11i at 49° from c and 8.8 + 3.0i at 36° from a. Depending on the polarisation, the reflectance runs from 26 to 44%, a contrast of 17 points by the unrounded values.", "Between 0.5 and 5 eV, a small sphere of it in water absorbs with its most prominent peak at 3.20 eV, where its cross-section for each volume is 20 μm² per μm³ and ε is 2.5 + 8.4i for the polarisation that absorbs most. By 5 eV that cross-section has risen further, to 38. The sphere's plasmon needs ε₁ near −3.5 and a small ε₂.", "From 4.92 eV to 5.42 eV, ε₁ is negative for one polarisation and positive for another, and that is the widest of several such stretches. But to count as hyperbolic it has to be larger in size than ε₂ in both, and no such range is 0.05 eV wide. Within that stretch it comes nearest at 5.14 eV, where ε is −2.5 + 12i at 31° from a and 2.2 + 11i at 17° from c."]}, "run_times": {"this_property": ["r²SCAN+rVV10 single point with independent-particle optics (9 atoms, 288 k-points, 144-point k-mesh for the optics, 142 bands, k·p interpolation between the k-points): 34 s on 16 vCPUs (AMD EPYC)."]}}